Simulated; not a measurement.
{"formula": "Gd[B(OH)4](SO4)·2H2O", "space_group": "P2_1/m", "property": "effective masses", "method": {"name": "r²SCAN+rVV10 without spin–orbit coupling or phonons, as the bare bands' conductivity masses, averaged over each edge's carriers at 300 K", "program": "The DFT code and BoltzTraP2 26.3.1"}, "notes": ["A carrier's mass is the harmonic mean over directions.", "The distance to the next band is the least at one k-point, among the states within 0.1 eV of the edge.", "A density-of-states mass is that of one band with both spins which would hold as many carriers.", "Spin–orbit coupling on its heavy atoms can change the masses markedly.", "The moments are held in their order, which a real crystal may have lost at 300 K. Another order, even of nearly the same energy, can halve or double a heavy mass.", "Values are capped at 50 mₑ. A heavier mass is only rough, and the interpolation's noise can make it far too light.", "Coordinates of k are in the reciprocal axes of the conventional cell.", "The remaining notes are on the crystal's structure and ground state.", "The gap in r²SCAN+rVV10 is typically 20 to 30% too narrow, by our tests.", "r²SCAN+rVV10 can choose the wrong magnetic order, or give one to a crystal that really has none."], "caution": "Some of these results are doubtful; see the notes after them.", "structure": {"cell": {"a": 6.128, "b": 9.254, "c": 6.669, "beta": 92.56}, "sites": [["Gd", "2e", 0.1831, 0.25, 0.2635], ["H", "2e", 0.7293, 0.25, 0.9505], ["H", "2e", 0.7693, 0.25, 0.5436], ["H", "4f", 0.0297, 0.0452, 0.7174], ["H", "4f", 0.1231, 0.5619, 0.102], ["H", "4f", 0.4194, 0.5399, 0.6959], ["B", "2e", 0.6779, 0.25, 0.2461], ["S", "2e", 0.3336, 0.25, 0.7197], ["O", "2e", 0.2294, 0.25, 0.9135], ["O", "2e", 0.5718, 0.25, 0.7426], ["O", "2e", 0.8207, 0.25, 0.075], ["O", "2e", 0.8385, 0.25, 0.4153], ["O", "4f", 0.0919, 0.5006, 0.215], ["O", "4f", 0.2567, 0.1218, 0.599], ["O", "4f", 0.476, 0.6282, 0.7568]], "relaxed_in": "r²SCAN+rVV10", "starting_structure": "a calculated one from the Open Quantum Materials Database"}, "values": {"electron_mass_mₑ": "over 50", "electron_masses_by_direction_mₑ": {"at 2° from c": "over 50", "at 2° from the normal to the bc plane": "over 50", "along b": "over 50"}, "electron_mass_within_layers_mₑ": "over 50", "electron_density_of_states_mass_mₑ": 39, "effective_density_of_conduction_states_at_300_K_per_cm3": 6.2e+21, "conduction_bottom_at": "zone-boundary point k = (0.5, 0, 0)", "distance_to_the_next_conduction_band_of_its_spin_eV": 0.0, "distance_to_the_conduction_bottom_of_the_other_spin_eV": 1.33, "hole_mass_mₑ": 14, "hole_masses_by_direction_mₑ": {"at 3° from c": 7.3, "along b": 16, "at 3° from the normal to the bc plane": "over 50"}, "hole_mass_within_layers_mₑ": 13, "hole_density_of_states_mass_mₑ": 10, "effective_density_of_valence_states_at_300_K_per_cm3": 8.1e+20, "valence_top_at": "near k = (0.28, 0, 0.42)", "distance_to_the_next_valence_band_of_its_spin_eV": 0.0, "distance_to_the_valence_top_of_the_other_spin_eV": 0.02}, "ground_state": {"method": "r²SCAN+rVV10", "program": "dft", "energy_above_hull_meV_per_atom": 2, "magnetic_order": "ferromagnetic", "kind_of_order_is_decided_in_this_method": false}, "notes_on_the_results": {"notes": ["Electrons, whose edge lies at the zone-boundary point k = (0.5, 0, 0): 200 mₑ at 2° from c, 1200 at 2° from the normal to the bc plane and 1500 along b, with a harmonic mean of 460. Within the layers the mass runs from 200 mₑ at 2° from c to 1200 at 2° from the normal to the bc plane, with a harmonic mean of 340. Their density-of-states mass, that of one band with both spins which would hold as many carriers as all their valleys do, is 39.4 mₑ. At the edge's own wavevector, the next band of its spin lies 0.01 eV higher. Among the states within 0.1 eV of the edge, that vertical distance falls to zero. The other spin's edge lies about 1.33 eV higher.", "Holes, whose edge lies at a point near k = (0.28, 0, 0.42): 7.32 mₑ at 3° from c, 16.0 along b and 72 at 3° from the normal to the bc plane, with a harmonic mean of 14.1. Within the layers the mass runs from 7.32 mₑ at 3° from c to 72 at 3° from the normal to the bc plane, with a harmonic mean of 13.3, or 12.8 with the heavier counted as 50. Their density-of-states mass, that of one band with both spins which would hold as many carriers as all their valleys do, is 10.2 mₑ. At the edge's own wavevector, the next band of its spin lies 0.08 eV lower. Among the states within 0.1 eV of the edge, that vertical distance falls to zero. The other spin's edge lies about 0.02 eV lower.", "HSE06 puts the conduction bottom at Γ, so the electrons' masses may differ from these.", "The conduction bottom is probably gadolinium's empty 4f level, as it chiefly was in 161 of the 162 similar crystals with such heavy electrons whose edges we analysed. The electrons' masses then depend strongly on where that level falls, and in one repeat a second code's was nearly three times as heavy.", "The remaining notes are on the crystal's structure and ground state.", "The magnetic order is undecided, since the lowest states are too close to rank with confidence."], "on_the_method": {"known_error": "We have no test on magnets or on bands as narrow as its electrons' and holes', whose masses depend strongly on the functional, and whose real carriers often hop as small polarons."}}, "run_times": {"this_property": ["r²SCAN+rVV10 single point with band energies, 4 runs (42 atoms, 96 k-points, spin-polarised): from 62 s (bands at 48 k-points) to 1.7 min (bands at 320 k-points) on 16 vCPUs (Intel Xeon), summing to 5.2 min.", "BoltzTraP2, band interpolation and Boltzmann transport (42 atoms, 24 bands, 171 irreducible k-points): 8 s on 4 vCPUs (AMD EPYC).", "Together these used 84 vCPU-minutes."]}}